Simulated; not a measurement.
{"formula": "SmMgPd", "space_group": "P-62m", "property": "electric field gradients and quadrupole couplings", "method": {"name": "r²SCAN", "program": "our DFT code", "known_error": "In our tests on 74 crystals, 83 quadrupole couplings of various elements lay typically 10% from the measured ones, and within 25% four times in five, though small ones can be far off."}, "notes": ["The gradients are for atoms at rest. Vzz is the tensor's principal value of largest size. A coupling is the size of eQVzz/h, for the isotope's tabulated quadrupole moment Q (Stone, IAEA, INDC(NDS)-0833, 2021). A site's number counts its element's sites in the structure's order.", "In our tests on five metals of lanthanides with 4f in the core, each relaxed in both codes, our DFT code's and VASP's gradients at atoms other than the lanthanide and Pt differed by up to a quarter, and small ones and their asymmetries by more.", "Any hyperfine field from the 4f moments of Sm is left out.", "The remaining notes are on the crystal's structure and ground state.", "Sm is calculated as trivalent, with its 4f electrons held in the core, so their moment and levels are left out. Its PAW file is pslibrary's, regenerated with an added f projector that was set by agreement with VASP."], "caution": "Some of these results are doubtful; see the notes after them.", "values": {"sites": {"Sm": {"Vzz_1e21_V_per_m2": null}, "Mg": {"Vzz_1e21_V_per_m2": 0.43, "asymmetry": 0.61, "Vzz_axis": "at right angles to c", "isotope": "25Mg", "quadrupole_coupling_size_MHz": 2.06, "highest_NQR_line_MHz": 0.581}, "Pd1": {"Vzz_1e21_V_per_m2": 2.69, "asymmetry": 0.0, "isotope": "105Pd", "quadrupole_coupling_size_MHz": 42.9, "highest_NQR_line_MHz": 12.9}, "Pd2": {"Vzz_1e21_V_per_m2": 9.69, "asymmetry": 0.0, "isotope": "105Pd", "quadrupole_coupling_size_MHz": 155, "highest_NQR_line_MHz": 46.4}}}, "structure": {"cell": {"a": 7.595, "c": 4.025}, "sites": [["Sm", "3f", 0.4153, 0, 0], ["Mg", "3g", 0.7604, 0, 0.5], ["Pd", "1a", 0, 0, 0], ["Pd", "2d", "1/3", "2/3", 0.5]], "relaxed_in": "r²SCAN", "starting_structure": "a calculated one from the Materials Project"}, "ground_state": {"method": "r²SCAN", "program": "our DFT code", "energy_above_hull_meV_per_atom": 0, "magnetic_order_without_4f_moments": "none"}, "notes_on_the_results": {"notes": ["In 10²¹ V/m², Vzz comes out as −2.22 (asymmetry 0.95) at Sm. That isn't given as a value, since the 4f electrons are frozen as a round shell, which leaves out their own gradient.", "The gradient at Pd1 and Pd2 is what is left of large parts that cancel. In our repeats of gradients over 0.3 × 10²¹ V/m² that passed our other checks, our DFT code's and VASP's sizes differed by over a quarter at 3 of 36 sites of Pd and 12 of 55 of Pt.", "At Pd1 and Pd2, a coarser mesh of k-points may change the gradient by up to a quarter, or by 0.04 × 10²¹ V/m² where it is small.", "Where the asymmetry is near 1, Vzz's sign and axis say little."]}, "run_times": {"this_property": ["Our DFT code, r²SCAN single point with electric field gradients (9 atoms, 2,420 k-points): 22 s on 16 vCPUs (AMD EPYC).", "Our DFT code, r²SCAN single point with electric field gradients (9 atoms, 1,296 k-points): 55 s on 4 vCPUs (AMD EPYC).", "Together these used 9.5 vCPU-minutes."]}}